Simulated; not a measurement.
{"formula": "RbLi3Pa4O12", "space_group": "Im-3", "property": "relaxed structure and formation energy", "method": {"name": "r²SCAN", "program": "dft", "known_error": "On compounds of Pa to Cm in our tests, with or without rVV10, it missed over 50 measured formation enthalpies by 0.07 to 0.08 eV per atom and 147 volumes by 2.2% on average. Its competing phases and elements may have used any of our builds. Put on one zero, their energies agreed within 0.13 meV per atom in nine of ten, but about one magnetic run in fifty ended in another state."}, "notes": ["A learned potential took the relaxation's first steps, and DFT finished it. No distortion of lower symmetry was looked for, except any that an order of spins or orbitals brings, so the crystal may be unstable against one.", "The values with spin–orbit coupling rest on a further run, with no atom moved. All the others leave it out. With Pa to Cm we haven't tested the coupling's effect on the formation energy against measurement, and it can differ much between functionals and between programs.", "The hull is built from a list of measured and predicted phases of these elements, in the same method. Most of those were relaxed by a learned potential and then loosely by DFT, which in a few left the potential's cell as it was.", "In our tests the cohesive energies of Th to Cm missed by up to 1 eV per atom.", "The formation energy is relative to bcc Rb, bcc Li, tetragonal Pa and O₂ molecules.", "Our list of phases has no other structure of this formula, so none was compared.", "Few compounds of Pa have been made, so a missing competing phase is likelier than usual.", "Protactinium has no stable isotope, so this crystal is radioactive.", "Where empty 5f levels set the gap, that in r²SCAN can be far narrower than a hybrid functional's, and we haven't tested it against measurement.", "With spin–orbit coupling a gap in r²SCAN is usually too narrow, so it needn't be nearer the real one than the gap without."], "values": {"formation_energy_eV_per_atom": -3.311, "energy_above_hull_meV_per_atom": 88, "cohesive_energy_eV_per_atom": 6.57, "band_gap_eV": 3.53, "gap_is_direct": true, "least_direct_gap_eV": 3.53, "density_g_per_cm3": 7.28, "volume_Å3_per_atom": 13.94, "magnetic_order": "none", "formation_energy_with_spin_orbit_eV_per_atom": -3.333, "band_gap_with_spin_orbit_eV": 2.97, "least_direct_gap_with_spin_orbit_eV": 3.06, "dimensions_of_bonding": 3, "is_polar": false, "nearest_neighbours_Å": {"Li–O": 2.17, "Pa–O": 2.19, "Rb–O": 2.94}, "neighbours": {"Rb": "12 O at 2.94 Å [RbO₁₂ icosahedron]", "Li": "4 O at 2.17 Å [LiO₄ square, angles 87 to 93°]", "Pa": "6 O at 2.19 Å [PaO₆ octahedron]", "O": "1 Li at 2.17 Å, 2 Pa at 2.19 Å and 1 Rb at 2.94 Å"}, "shortest_distances_of_other_pairs_Å": {"Rb–Pa": 3.56, "Li–Pa": 3.56}, "lowest_mixture_of_other_formulas": [{"formula": "LiPaO3", "space_group": "Cmcm", "share_of_atoms": 0.75, "formation_energy_eV_per_atom": -3.414, "structure_is_from": "our own calculations"}, {"formula": "RbPaO3", "space_group": "Pm-3m", "share_of_atoms": 0.25, "formation_energy_eV_per_atom": -3.357, "structure_is_from": "the Materials Project"}], "energy_above_that_mixture_meV_per_atom": 88}, "structure": {"cell": {"a": 8.23}, "sites": [["Rb", "2a", 0, 0, 0], ["Li", "6b", 0, 0.5, 0.5], ["Pa", "8c", 0.25, 0.25, 0.25], ["O", "24g", 0, 0.1815, 0.3082]], "relaxed_in": "r²SCAN", "before_relaxation": {"source": "a calculated one from the Alexandria database", "space_group": "Im-3", "cell": {"a": 8.292}, "sites": [["Rb", "2a", 0, 0, 0], ["Li", "6b", 0, 0.5, 0.5], ["Pa", "8c", 0.25, 0.25, 0.25], ["O", "24g", 0, 0.1834, 0.3068]]}}, "notes_on_the_results": {"notes": ["Through its 4 O, Li shares corners with 8 Pa. Through its 6 O, Pa shares corners with 6 Li and 6 Pa (Pa–O–Pa 140°). That count leaves out Rb.", "No moments survive from a start with parallel spins.", "The band gap is direct, at H. The valence bands are as high at Γ, to within 0.01 eV."]}, "run_times": {"relaxation_and_ground_state": ["The learned potential PET-MAD, first guess at the structure, which DFT may not use (20 atoms): 12 s on 4 vCPUs (Intel Xeon).", "r²SCAN single point, 3 runs (20 atoms): from 9 s (3×3×3 k-mesh) to 20 s (32 k-points, spin-polarised) on 4 vCPUs, summing to 40 s.", "r²SCAN relaxation (20 atoms, 32 k-points, 5 steps): 9 s on 4 vCPUs (AMD EPYC).", "r²SCAN single point with band energies, 2 runs (20 atoms, 32 k-points): 7 s (bands at 4 k-points) and 9 s (bands at 21 k-points) on 4 vCPUs (AMD EPYC).", "r²SCAN+SOC single point with band energies, 2 runs (20 atoms, 3×3×3 k-mesh): 9 s (bands at 7 k-points) and 10 s (with a search for the band edges over many further k-points) on 16 vCPUs (Intel Xeon).", "Together these used 10 vCPU-minutes."]}}